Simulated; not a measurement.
{"formula": "RbNa2PSe4", "space_group": "P-42_1c", "property": "band gap", "method": {"name": "HSE06, without phonons or spin–orbit coupling, but for the values that name the coupling", "program": "dft", "known_error": "In our tests on 150 semiconductors to which it gave 1 to 4 eV, HSE06 missed the measured gap by 0.3 eV on average, and was up to about 1 eV too narrow in ionic ones."}, "values": {"band_gap_eV": 2.41, "gap_type": "direct", "valence_top_at": "Γ", "conduction_bottom_at": "Γ", "least_direct_gap_eV": 2.41, "band_gap_with_spin_orbit_eV": 2.38}, "structure": {"cell": {"a": 7.196, "c": 8.264}, "sites": [["Rb", "2a", 0, 0, 0], ["Na", "4d", 0, 0.5, 0.1121], ["P", "2b", 0, 0, 0.5], ["Se", "8e", 0.1518, 0.208, 0.3527]], "relaxed_in": "r²SCAN+rVV10", "starting_structure": "a calculated one, made by putting other elements into a structure from the Materials Project or the Crystallography Open Database and relaxing it with the learned potential PET-OMat"}, "ground_state": {"method": "r²SCAN+rVV10", "program": "dft", "energy_above_hull_meV_per_atom": 0, "band_gap_eV": 1.78, "magnetic_order": "none"}, "notes_on_the_results": {"notes": ["The gap with spin–orbit coupling is HSE06's, less the 0.03 eV that the coupling takes from the gap in r²SCAN on this structure."]}, "run_times": {"this_property": ["HSE06 single point (16 atoms, 32 k-points): 30 s on 16 vCPUs (Intel Xeon).", "r²SCAN single point, 2 runs (16 atoms): 20 s (36 k-points) and 24 s (96 k-points) on 4 vCPUs (Intel Xeon).", "r²SCAN single point with band energies, 2 runs (16 atoms, 36 k-points): 19 s (bands at 3 k-points) and 27 s (bands at 24 k-points) on 4 vCPUs (Intel Xeon).", "r²SCAN+SOC single point with band energies (16 atoms, 36 k-points, with a search for the band edges over many further k-points): 2.0 min on 16 vCPUs (Intel Xeon).", "Together these used 46 vCPU-minutes.", "Of these, the runs added for a study of the band edges with spin–orbit coupling (methods run: r²SCAN, r²SCAN+SOC) used 38 vCPU-minutes.", "A calculation may also rest on runs that weren't added for it."]}}